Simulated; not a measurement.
{"formula": "CuAgAuZn", "space_group": "I-4m2", "property": "relaxed structure and formation energy", "method": {"name": "r²SCAN", "program": "dft", "known_error": "On alloys and other crystals with few anions or none in our tests, it missed measured formation enthalpies by 0.05 eV per atom and volumes by 1.5% on average. Its competing phases and elements may have used any of our builds. Put on one zero, their energies agreed within 0.13 meV per atom in nine of ten, but about one magnetic run in fifty ended in another state."}, "notes": ["A learned potential took the relaxation's first steps, and DFT finished it. No distortion of lower symmetry was looked for, except any that an order of spins or orbitals brings, so the crystal may be unstable against one.", "The values with spin–orbit coupling rest on a further run, with no atom moved. All the others leave it out.", "The hull is built from a list of measured and predicted phases of these elements, in the same method. Most of those were relaxed by a learned potential and then loosely by DFT, which in a few left the potential's cell as it was.", "In our tests the cohesive energies of 22 transition metals missed by 0.4 eV per atom on average, and a compound carries its elements' errors in proportion.", "The states at the Fermi level are averaged over about 0.1 eV.", "The formation energy is relative to fcc Cu, fcc Ag, fcc Au and hcp Zn.", "Our list of phases has no other structure of this formula, so none was compared."], "values": {"formation_energy_eV_per_atom": -0.088, "energy_above_hull_meV_per_atom": 39, "cohesive_energy_eV_per_atom": 3.0, "band_gap_eV": 0.0, "states_at_fermi_level_per_eV_per_atom": 0.27, "unenhanced_sommerfeld_coefficient_mJ_per_K2_per_mol_of_atoms": 0.63, "density_g_per_cm3": 12.04, "volume_Å3_per_atom": 14.96, "magnetic_order": "none", "formation_energy_with_spin_orbit_eV_per_atom": -0.095, "band_gap_with_spin_orbit_eV": 0.0, "states_at_fermi_level_with_spin_orbit_per_eV_per_atom": 0.27, "dimensions_of_bonding": 3, "is_polar": false, "nearest_neighbours_Å": {"Ag–Zn": 2.71, "Cu–Ag": 2.71, "Cu–Au": 2.71}, "neighbours": {"Cu": "4 Ag at 2.71 Å, 4 Au at 2.71 Å and 4 Zn at 2.92 Å [cuboctahedron]", "Ag": "4 Cu at 2.71 Å, 4 Zn at 2.71 Å and 4 Au at 2.92 Å [cuboctahedron]", "Au": "4 Cu at 2.71 Å, 4 Zn at 2.71 Å and 4 Ag at 2.92 Å [cuboctahedron]", "Zn": "4 Ag at 2.71 Å, 4 Au at 2.71 Å and 4 Cu at 2.92 Å [cuboctahedron]"}, "lowest_mixture_of_other_formulas": [{"formula": "AgAuZn", "space_group": "P6_3/mmc", "share_of_atoms": 0.75, "formation_energy_eV_per_atom": -0.169, "structure_is_by_analogy": true}, {"formula": "Cu", "share_of_atoms": 0.25}], "energy_above_that_mixture_meV_per_atom": 39}, "structure": {"cell": {"a": 4.135, "c": 6.998}, "sites": [["Cu", "2a", 0, 0, 0], ["Ag", "2c", 0, 0.5, 0.25], ["Au", "2d", 0, 0.5, 0.75], ["Zn", "2b", 0, 0, 0.5]], "relaxed_in": "r²SCAN", "before_relaxation": {"source": "a calculated one from the Alexandria database", "space_group": "I-4m2", "cell": {"a": 4.149, "c": 7.267}, "sites": [["Cu", "2a", 0, 0, 0], ["Ag", "2c", 0, 0.5, 0.25], ["Au", "2d", 0, 0.5, 0.75], ["Zn", "2b", 0, 0, 0.5]]}}, "notes_on_the_results": {"notes": ["No lower state came from starting with parallel spins."]}, "run_times": {"relaxation_and_ground_state": ["The learned potential PET-MAD, first guess at the structure, which DFT may not use (4 atoms): 11 s on 4 vCPUs (Intel Xeon).", "r²SCAN single point, 4 runs (4 atoms): from 5 s (600 k-points, light settings) to 9 s (600 k-points, spin-polarised, light settings) on 4 vCPUs (AMD EPYC), summing to 30 s.", "r²SCAN relaxation (4 atoms, 600 k-points, 6 steps): 12 s on 4 vCPUs (AMD EPYC).", "r²SCAN relaxation (4 atoms, 3,456 k-points, 4 steps): 14 s on 16 vCPUs (Intel Xeon).", "r²SCAN single point with band energies (4 atoms, 800 k-points, bands at 301 k-points): 15 s on 4 vCPUs (AMD EPYC).", "r²SCAN single point with density of states (4 atoms, 14×14×14 k-mesh): 13 s on 4 vCPUs (AMD EPYC).", "r²SCAN+SOC single point with density of states (4 atoms, 14×14×14 k-mesh): 29 s on 16 vCPUs (AMD EPYC).", "Together these used 17 vCPU-minutes."]}}